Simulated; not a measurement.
{"formula": "GeS2", "space_group": "Fdd2", "property": "relaxed structure and ground state", "method": {"name": "rev-vdW-DF2", "program": "VASP 6.6.1", "in_general": "The crystal is relaxed with density functional theory in VASP, a plane-wave PAW code, using rev-vdW-DF2, a nonlocal van der Waals functional, with spin. DFT starts from a learned potential's guess (PET-MAD or PET-OMat) where that lies near the starting structure, and from the starting structure too where the guess goes far. A few collinear magnetic orders are tried wherever a moment survives, and the relaxation keeps the starting symmetry unless such an order lowers it. All this is at 0 K, for perfectly ordered crystals, without zero-point energy, spin–orbit coupling or a Hubbard U. VASP gives the energies, forces and stresses, and our own optimiser moves the atoms and the cell, with the stress corrected for the finite cutoff."}, "structure": {"cell": {"a": 11.835, "b": 22.638, "c": 6.865}, "sites": [["Ge", "8a", 0, 0, 0], ["Ge", "16b", 0.1261, 0.1118, 0.2683], ["S", "16b", 0.0483, 0.4252, 0.3004], ["S", "16b", 0.0578, 0.3716, 0.8229], ["S", "16b", 0.0892, 0.27, 0.4132]], "relaxed_in": "rev-vdW-DF2", "starting_structure": "a calculated one from the Materials Project", "before_relaxation": {"space_group": "Fdd2", "cell": {"a": 11.668, "b": 22.674, "c": 7.262}, "sites": [["Ge", "8a", 0, 0, 0], ["Ge", "16b", 0.1211, 0.1128, 0.2565], ["S", "16b", 0.0483, 0.4265, 0.3112], ["S", "16b", 0.0655, 0.3714, 0.795], ["S", "16b", 0.0912, 0.2724, 0.4061]]}}, "values": {"volume_Å3_per_atom": 25.55, "density_g_per_cm3": 2.96, "formation_energy_eV_per_atom": -0.333, "band_gap_eV": 2.16, "least_direct_gap_eV": 2.27, "magnetic_order": "none"}, "notes_on_the_results": {"notes": ["Relaxed GeS₂: space group Fdd2, 18 atoms in the primitive cell, 25.55 Å³ per atom, 2.96 g/cm³", "Neighbours: Ge1 has 4 S at 2.25 Å [GeS₄ tetrahedron, angles 104 to 120°]. Ge2 has 4 S (3 at 2.24 and 1 at 2.26 Å) [GeS₄ tetrahedron, angles 100 to 115°]. S1 has 2 Ge at 2.25 and 2.26 Å (100° apart). S2 has 2 Ge at 2.24 Å (102° apart). S3 has 2 Ge at 2.24 and 2.25 Å (101° apart). The shortest Ge–Ge distance is 3.46 Å.", "Formation energy: −0.333 eV per atom, from Ge (space group Fd-3m) and orthorhombic S₈ (space group Fddd).", "Magnetism: no moments survive from a start with parallel spins.", "Band gap (rev-vdW-DF2): 2.16 eV, indirect, from a point near k = (1, 1, 0.22) to a point near k = (0, 0.46, 0.15). The least direct gap is 2.27 eV, at a point near k = (0, 0.25, 0.22). Here k is in the reciprocal axes of the conventional cell."]}, "run_times": {"this_calculation": ["The learned potential PET-MAD, first guess at the structure, which DFT may not use (18 atoms): 12 s on 4 vCPUs (AMD EPYC).", "VASP, rev-vdW-DF2 single point, 2 runs (18 atoms): 1.7 min (48 k-points) and 2.1 min (15 k-points, spin-polarised, light settings) on 32 vCPUs.", "The learned potential PET-OMat, finite-difference Hessian to precondition DFT's relaxation, 2 runs (18 atoms): 10 to 13 s each on 4 vCPUs (AMD EPYC).", "VASP, rev-vdW-DF2 relaxation, 2 runs (18 atoms, 15 k-points): 2.8 min (5 steps) and 3.2 min (4 steps) on 32 vCPUs (AMD EPYC).", "VASP, rev-vdW-DF2 single point with band energies (18 atoms, 20 k-points, bands at 136 k-points): 5.5 min on 32 vCPUs (AMD EPYC).", "Together these used 8.2 vCPU-hours."]}}